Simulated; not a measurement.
{"title": "SiCl₂ leaving (*Si)₂SiCl₂, on Si(111), with one H on each top Si atom (after 1 HCl)", "sort": "desorption of a product", "process": "chemical etching, by neutral molecules or atoms in a vacuum, with no ions, light or solvent", "equation": "(*Si)₂SiCl₂ → the surface without it + SiCl₂(g)", "notation": "A star marks an atom that is bound to the rest of the solid, a dot a dangling bond, and (g) one molecule or atom in the gas.", "surface": "Si(111), with one H on each top Si atom. On the reacting Si atom, Cl took the place of H. The surface had already been through (*Si)₃SiCl + HCl(g) → (*Si)₂SiCl₂ + *SiH. Each earlier step gave the lowest such product that a search found, whatever its barrier.", "series": [{"series": "A surface atom desorbs with its end groups (the atom's end groups: Cl₂; the atom's bonds to the solid: 2; the earlier steps: 1 × HCl; what leaves with it: Cl₂)", "what_changes": "the surface and its site", "here": "Si(111), with one H on each top Si atom; site 1; (*Si)₂SiCl₂"}, {"series": "A surface atom desorbs with its end groups (the surface: Si(111), with one H on each top Si atom; the site: 1; the atom's end groups: X₂; the atom's bonds to the solid: 2; the earlier steps: 1 × HX; what leaves with it: X₂)", "what_changes": "the halogen X", "here": "Cl"}], "method": {"slab": "The slab was cut from the bulk crystal, with 3 bilayers and an H-capped back. The lowest bilayer and its H are held. For this record DFT relaxed all but the 27 held atoms of the slab's 74 (Si₅₄H₁₈Cl₂), in a periodic cell of 11.53 by 11.53 Å at 120° (1.15 nm²) that is 25 Å high.", "dft": "Plane-wave PAW DFT, with a cutoff of 510 eV (around which the plane waves fade out), a 2×2 mesh of k-points shifted from Γ by 0.5 and 0.5 of a step, Gaussian smearing of 0.01 eV and a dipole correction. Each gas is one molecule in a box, at the same cutoff. Structures were converged on r²SCAN+rVV10's own forces, to 0.03 eV/Å unless a doubt says otherwise, by our optimiser, in which a learned potential only chooses the next point. Each energy is then a single point with a search for lower electronic states, magnetic ones included. The values in HSE06-D3(BJ), rev-vdW-DF2 and RPBE are such single points on r²SCAN+rVV10's structures, and not those methods' own minima or saddles. RPBE has no dispersion term, so can put a state that dispersion binds, as it does a large adsorbed molecule, far too high.", "search": "Paths were searched with the potential PET-MAD (PET-MAD-S 1.6, learned from r²SCAN without spin), with D3(BJ) added. From 2 choices of reacting atoms it relaxed 80 poses with the bonds half made, tried to climb from 3 of them to saddles, and drove the bonds from 10 other starts, and found 9 paths, repeats included. The choices were of these sorts: directly; with its two neighbours drawn together. One of the lowest paths was then tried in DFT. Each saddle has a negative curvature in DFT, and was followed down on both sides. A lower path, or another reaction altogether, may exist. Beside those counts, a second search from 24 new starts, with another learned potential, offered DFT two further paths. The path that is given came from it. The lowest product was also sought by a second search, from new starts.", "zero_point_terms": "They are harmonic, from the vibrations of 15 atoms at and around the reacting bonds, with all the others held."}, "known_errors": ["Against seven measured activation energies of eliminations from silanes, halodisilanes and germanes in the gas, r²SCAN+rVV10 with zero-point terms was off by 0.18 eV on average (8%), and missed our mark on the changes between like reactions (0.28 eV off, or about 100% of their mean size). On those molecules ωB97M-V (7%) and CCSD(T) (5%) met our marks. Taking SiF₂, SiCl₂, GeCl₂ or GeBr₂ out of a whole dimer on a perfect (100) terrace needed about twice the energy that their measured desorption temperatures imply (2.1 eV or 93% more, for an assumed prefactor of 10¹⁴ per second), which missed our mark, so a real face probably loses them by another route.", "In a random 44 steps with a whole barrier, a harder search from another seed moved that by a mean 0.04 eV (3%), and lowered no highest saddle by over 0.05 eV, but in two it found only a barrier 0.3 or 0.5 eV (5 or 48%) higher. Of eight with a partial or stray path, it lowered one by 1.05 eV (75% of those barriers' mean). Of 11 with no barrier, it gave a saddle in one. ", "Energies are electronic ones, extrapolated to no smearing, with no zero-point, thermal or entropy terms and no spin–orbit coupling. They hold for this slab and coverage, and the slab's size wasn't varied for this case.", "A surface that earlier steps prepared may not be in its lowest form. "], "doubts": ["Some of these results are doubtful; see the notes after them."], "reacting_bonds": {"mechanism_searched": "The reacting Si atom and its Cl₂ are drawn away from every atom that holds them.", "site_and_mechanism": "directly", "bonds_to_break": ["Si46–Si43", "Si46–Si45"]}, "outcome": "One saddle was found on the path. The step's largest rise is from the surface before the step to the products apart.", "values": [{"quantity": "barrier", "definition": "The energy of the saddle less that of the surface before the step.", "eV": {"r²SCAN+rVV10": 2.84, "HSE06-D3(BJ)": 2.88, "rev-vdW-DF2": 2.34, "RPBE": 1.92}, "agreement": "The slab's 3 methods with dispersion span 0.54 eV, or 19% of r²SCAN+rVV10's value.", "zero_point_term_to_add_eV": {"r²SCAN+rVV10": -0.09}}, {"quantity": "reverse barrier", "definition": "The energy of the saddle less that of the path's end.", "eV": {"r²SCAN+rVV10": 0.16, "HSE06-D3(BJ)": 0.13, "rev-vdW-DF2": 0.12, "RPBE": 0.1}, "agreement": "The slab's 3 methods with dispersion span 0.04 eV, or 25% of r²SCAN+rVV10's value.", "zero_point_term_to_add_eV": {"r²SCAN+rVV10": -0.01}}, {"quantity": "largest rise", "definition": "Each method's own largest rise from one state to a later one, between the reactants and the products, among the states that it calculated. In r²SCAN+rVV10 it's from the surface before the step to the products apart.", "eV": {"r²SCAN+rVV10": 3.17, "HSE06-D3(BJ)": 3.39, "rev-vdW-DF2": 2.69, "RPBE": 1.92}, "agreement": "The slab's 3 methods with dispersion span 0.70 eV, or 22% of r²SCAN+rVV10's value.", "zero_point_term_to_add_eV": {"r²SCAN+rVV10": -0.1}}, {"quantity": "reaction energy", "definition": "The energy of the products apart less that of the surface before the step. It's negative where the step releases energy. The surface after is the lowest of 2 relaxed forms.", "eV": {"r²SCAN+rVV10": 3.17, "HSE06-D3(BJ)": 3.39, "rev-vdW-DF2": 2.69, "RPBE": 1.73}, "agreement": "The slab's 3 methods with dispersion agree on the sign, and span 0.70 eV, or 22% of r²SCAN+rVV10's value. RPBE, without dispersion, has the same sign as r²SCAN+rVV10.", "zero_point_term_to_add_eV": {"r²SCAN+rVV10": -0.1}}, {"quantity": "reaction energy before anything leaves", "definition": "The energy of the path's end less that of the surface before the step.", "eV": {"r²SCAN+rVV10": 2.68, "HSE06-D3(BJ)": 2.75, "rev-vdW-DF2": 2.22, "RPBE": 1.83}, "agreement": "The slab's 3 methods with dispersion agree on the sign, and span 0.53 eV, or 20% of r²SCAN+rVV10's value. RPBE, without dispersion, has the same sign as r²SCAN+rVV10.", "zero_point_term_to_add_eV": {"r²SCAN+rVV10": -0.08}}, {"quantity": "desorption energy of what leaves", "definition": "The energy of the products apart less that of the path's end. It includes the surface's relaxation afterwards, and no barrier to it was searched for.", "eV": {"r²SCAN+rVV10": 0.49, "HSE06-D3(BJ)": 0.64, "rev-vdW-DF2": 0.47, "RPBE": -0.1}, "agreement": "The slab's 3 methods with dispersion agree on the sign, and span 0.17 eV, or 35% of r²SCAN+rVV10's value. RPBE, without dispersion, has the opposite sign to r²SCAN+rVV10.", "zero_point_term_to_add_eV": {"r²SCAN+rVV10": -0.02}}], "rate_constants": {"about": "log₁₀ of rates in s⁻¹ over one saddle at one site, by harmonic transition-state theory. Each takes its method's energies, and r²SCAN+rVV10's quantum vibrations of the atoms that the zero-point terms cover, with those under 50 cm⁻¹ raised to that. The spread is that of the methods with dispersion. It isn't the whole error, since tunnelling, other paths, anharmonic motion and the other atoms' entropy are left out. None is given where a barrier is too low for the theory, or from a molecule that the method binds by under 3kT. They haven't been checked against measurements, and aren't rates of growth or etching.", "tables": [{"of": "From the surface before the step over the saddle. The products lie above this saddle, so the whole step can be far slower.", "rates": [{"celsius": 25, "log10_per_second": {"r²SCAN+rVV10": -32.1, "HSE06-D3(BJ)": -32.8, "rev-vdW-DF2": -23.8, "RPBE": -16.7}, "spread_in_decades": 9.0}, {"celsius": 250, "log10_per_second": {"r²SCAN+rVV10": -11.7, "HSE06-D3(BJ)": -12.1, "rev-vdW-DF2": -7.0, "RPBE": -3.0}, "spread_in_decades": 5.1}, {"celsius": 600, "log10_per_second": {"r²SCAN+rVV10": -0.9, "HSE06-D3(BJ)": -1.1, "rev-vdW-DF2": 2.0, "RPBE": 4.4}, "spread_in_decades": 3.1}]}, {"of": "Backwards from the path's end over the saddle.", "rates": [{"celsius": 25, "log10_per_second": {"r²SCAN+rVV10": 10.3, "HSE06-D3(BJ)": 10.7, "rev-vdW-DF2": 10.9, "RPBE": null}, "spread_in_decades": 0.6}, {"celsius": 250, "log10_per_second": {"r²SCAN+rVV10": 11.4, "HSE06-D3(BJ)": 11.6, "rev-vdW-DF2": 11.7, "RPBE": null}, "spread_in_decades": 0.3}, {"celsius": 600, "log10_per_second": {"r²SCAN+rVV10": 12.0, "HSE06-D3(BJ)": 12.1, "rev-vdW-DF2": 12.2, "RPBE": null}, "spread_in_decades": 0.2}]}]}, "notes": ["A separate search over sites and conformers found no product of this equation alone that lies more than 0.05 eV below this path's.", "The first search's path had its top at +2.84 eV from the surface before the step in r²SCAN+rVV10, and a saddle at which none of the step's bonds was clearly changing. So the search was repeated from another seed. That gave a path whose saddles and end reach +2.80 eV, and whose reaction energy, with any further reactions, is +3.17 eV. It was less sound or not clearly better, so this record gives the first. The first's reaction energy is +3.17 eV."], "states": {"about": "All of these are r²SCAN+rVV10's, unless a key names another method. An atom's number is its place in the cell, and a bonded neighbour is any atom within about 1.3 times the sum of the covalent radii, which at a saddle can be a mere contact. Energies count from the surface before the step, with any arriving gas far away. An imaginary wavenumber is from DFT's curvature along a direction that the optimiser's model gave, so its size is a lower limit. Stiff vibrations are the harmonic ones above 1300 cm⁻¹, of the atoms around the reacting bonds alone. Bader's charges are left out where their basins were doubtful, and on a slab with covalent bonds between like atoms, where their signs can mislead. Löwdin's are on another scale, and are too positive by the electrons that their orbitals miss, as their mean shows. A slab's gap and edges are those of the whole thin slab at its k-points, surface states and underside included, so they aren't the material's own. Those points omit Γ, so they can overstate even the slab's gap, and serve only to compare states. Where a molecule has no bound empty level, its LUMO is a state of its box. The dipole is the whole cell's, and is positive where its positive end is on top.", "in_order": [{"state": "the surface before the step", "is": "a minimum", "energy_eV": 0.0, "lengths_Å": {"Si46–Si43": 2.38, "Si46–Si45": 2.38}, "stiff_vibrations_per_cm": [2154, 2156, 2187, 2188], "bonded_neighbours_Å": {"Si43": "Si47 2.35, Si52 2.35, Si46 2.38, Si28 2.41", "Si45": "Si48 2.35, Si54 2.35, Si46 2.38, Si30 2.41", "Si46": "Cl73 2.09, Cl72 2.11, Si45 2.38, Si43 2.38"}, "loewdin_charges_e": {"Si43": -0.01, "Si45": -0.01, "Si46": 0.64, "mean of all atoms": 0.04}, "gap_eV": {"r²SCAN+rVV10": 1.48, "HSE06-D3(BJ)": 1.9}, "band_edges_from_the_vacuum_eV": {"r²SCAN+rVV10": {"highest_filled": -5.39, "lowest_empty": -3.91}, "HSE06-D3(BJ)": {"highest_filled": -5.64, "lowest_empty": -3.74}}, "dipole_e_Å": -0.2}, {"state": "the path's start", "is": "a minimum", "energy_eV": 0.0, "lengths_Å": {"Si46–Si43": 2.38, "Si46–Si45": 2.38}}, {"state": "the saddle", "is": "a saddle", "energy_eV": 2.84, "lengths_Å": {"Si46–Si43": 5.43, "Si46–Si45": 4.77}, "imaginary_wavenumber_per_cm": 29, "stiff_vibrations_per_cm": [2146, 2147, 2149, 2152], "bonded_neighbours_Å": {"Si43": "Si52 2.33, Si28 2.34, Si47 2.44", "Si45": "Si54 2.33, Si30 2.34, Si48 2.44", "Si46": "Cl73 2.08, Cl72 2.09"}, "loewdin_charges_e": {"Si43": 0.01, "Si45": 0.02, "Si46": 0.58, "mean of all atoms": 0.04}, "gap_eV": {"r²SCAN+rVV10": 0.76, "HSE06-D3(BJ)": 1.1}, "dipole_e_Å": -0.05}, {"state": "the path's end", "is": "a minimum", "energy_eV": 2.68, "lengths_Å": {"Si46–Si43": 6.56, "Si46–Si45": 5.62}, "stiff_vibrations_per_cm": [2149, 2152, 2154, 2157], "bonded_neighbours_Å": {"Si43": "Si52 2.33, Si28 2.34, Si47 2.44", "Si45": "Si54 2.33, Si30 2.35, Si48 2.44", "Si46": "H66 1.88, Cl73 2.11, Cl72 2.12"}, "loewdin_charges_e": {"Si43": 0.01, "Si45": 0.03, "Si46": 0.54, "mean of all atoms": 0.04}, "gap_eV": {"r²SCAN+rVV10": 0.78, "HSE06-D3(BJ)": 1.12}, "dipole_e_Å": -0.28, "other_bonds_since_the_reactants": "Si46–H66 formed"}, {"state": "the surface after the step", "is": "a minimum", "stiff_vibrations_per_cm": [2143, 2145, 2145, 2149], "bonded_neighbours_Å": {"Si43": "Si52 2.33, Si28 2.34, Si47 2.43", "Si45": "Si54 2.33, Si30 2.34, Si48 2.43"}, "loewdin_charges_e": {"Si43": 0.01, "Si45": 0.02, "mean of all atoms": 0.04}, "gap_eV": {"r²SCAN+rVV10": 0.77, "HSE06-D3(BJ)": 1.11}, "band_edges_from_the_vacuum_eV": {"r²SCAN+rVV10": {"highest_filled": -5.01, "lowest_empty": -4.24}, "HSE06-D3(BJ)": {"highest_filled": -5.21, "lowest_empty": -4.1}}, "dipole_e_Å": 0.0}, {"state": "the leaving gas", "is": "a molecule of SiCl₂", "bonded_neighbours_Å": {"Si46": "Cl73 2.08, Cl72 2.08"}, "loewdin_charges_e": {"Si46": 0.6, "mean of all atoms": 0.06}, "homo_lumo_gap_eV": {"r²SCAN+rVV10": 3.3, "HSE06-D3(BJ)": 4.12}}]}, "structures": {"about": "Positions in Å of the reacting groups and the atoms that hold them, with the vacuum along +z. The minima and saddles are r²SCAN+rVV10's. The slab is periodic in its plane, so two bonded atoms may be printed a cell apart.", "the path's start": "Si28 1.95 5.52 11.51; Si30 3.83 2.26 11.52; Si43 1.84 5.51 13.92; Si45 3.77 2.16 13.92; Si46 3.27 4.11 15.20; Si47 1.88 7.76 14.59; Si48 5.74 1.08 14.59; Si52 -0.15 4.43 14.53; Si54 1.84 0.98 14.53; H66 7.70 4.49 15.97; Cl72 2.06 3.41 16.77; Cl73 4.71 4.93 16.46", "the saddle": "Si28 1.93 5.51 11.42; Si30 3.81 2.25 11.42; Si43 2.04 5.27 13.75; Si45 3.66 2.46 13.75; Si46 5.63 4.27 17.70; Si47 2.00 7.58 14.52; Si48 5.64 1.26 14.51; Si52 0.03 4.38 14.52; Si54 1.88 1.16 14.53; H66 7.78 4.46 16.02; Cl72 3.74 4.98 17.17; Cl73 6.50 6.01 18.46", "the path's end": "Si28 1.93 5.50 11.43; Si30 3.81 2.25 11.43; Si43 2.04 5.27 13.76; Si45 3.65 2.45 13.76; Si46 7.15 4.30 17.75; Si47 2.00 7.58 14.52; Si48 5.64 1.26 14.52; Si52 0.03 4.37 14.53; Si54 1.88 1.16 14.53; H66 7.82 4.34 15.99; Cl72 5.12 4.42 17.17; Cl73 7.61 6.33 18.05"}, "notes_on_the_results": {"doubts": ["At the saddle none of the step's own bonds is clearly forming or breaking: each is either well beyond a bond's length or little changed by the unstable mode, in which Si46 moves most. So it's either a very loose saddle or that of another motion on the way, such as a group's turning. Values that rest on it are this path's, and a better path may lie lower."]}, "run_times": ["r²SCAN+rVV10 relaxation, with the learned potential PET-MAD choosing the steps, 9 runs (71 to 74 atoms): 19 to 104 s each on 16 vCPUs (AMD EPYC, Intel Xeon).", "r²SCAN+rVV10 single point, with a search for lower electronic states, 16 runs (71 to 74 atoms): 44 to 259 s each on 16 vCPUs (AMD EPYC, Intel Xeon).", "search for the lowest product with the learned potential PET-MAD and D3(BJ), 2 runs (74 atoms): 85 to 173 s each on 16 vCPUs (AMD EPYC, Intel Xeon).", "r²SCAN+rVV10 relaxation of a molecule in the DFT code, with the learned potential PET-MAD choosing the steps, 3 runs (2 to 3 atoms): 11 to 29 s each on 8 vCPUs (AMD EPYC, Intel Xeon).", "r²SCAN+rVV10 single point of a molecule in the DFT code, with a search for lower electronic states, 3 runs (2 to 3 atoms): 14 to 38 s each on 8 vCPUs (AMD EPYC, Intel Xeon).", "relaxations with the learned potential PET-MAD and D3(BJ) (74 atoms): 112 s on 8 vCPUs (AMD EPYC).", "search for the step's paths with the learned potential PET-MAD and D3(BJ), 2 runs (74 atoms): 345 to 1,687 s each on 16 vCPUs (AMD EPYC).", "starts for a second search with the learned potential PET-MAD and D3(BJ), 2 runs (74 atoms): 131 to 146 s each on 8 vCPUs (AMD EPYC).", "searches for saddles and their ends with a learned potential, and not DFT, 2 runs (74 atoms): 26 to 43 s each on one shared H100.", "single points on a second search's paths with the learned potential PET-MAD and D3(BJ) (74 atoms): 50 s on 4 vCPUs (AMD EPYC).", "r²SCAN+rVV10 search for saddles and their ends in the DFT code, with the learned potential PET-MAD choosing the steps, 2 runs (74 atoms): 1,332 to 2,003 s each on 16 vCPUs (AMD EPYC, Intel Xeon).", "first guesses at the step's saddles with the learned potential PET-MAD and D3(BJ) (74 atoms): 103 s on 16 vCPUs (Intel Xeon).", "relaxations with a learned potential, and not DFT (71 atoms): 7 s on one shared H100.", "checks of the proposed structures with the learned potential PET-MAD and D3(BJ) (74 atoms): 20 s on 8 vCPUs (AMD EPYC).", "rev-vdW-DF2 single point of a molecule in the DFT code, with a search for lower electronic states, 2 runs (3 atoms): 21 to 25 s each on 8 vCPUs (AMD EPYC, Intel Xeon).", "RPBE single point of a molecule in the DFT code, with a search for lower electronic states, 2 runs (3 atoms): 6 to 11 s each on 8 vCPUs (AMD EPYC).", "HSE06-D3(BJ) single point of a molecule in the DFT code, with a search for lower electronic states, 2 runs (3 atoms): 11 to 21 s each on 8 vCPUs (AMD EPYC).", "rev-vdW-DF2 single point, with a search for lower electronic states (74 atoms): 35 s on 16 vCPUs (AMD EPYC).", "RPBE single point, with a search for lower electronic states (74 atoms): 42 s on 16 vCPUs (Intel Xeon).", "HSE06-D3(BJ) single point, with a search for lower electronic states (74 atoms): 17 s on one H200.", "rev-vdW-DF2 single points on 3 structures in the DFT code, with a search for lower electronic states, 2 runs (74 atoms): 180 to 427 s each on 16 vCPUs (AMD EPYC, Intel Xeon).", "RPBE single points on 3 structures in the DFT code, with a search for lower electronic states, 2 runs (74 atoms): 113 to 327 s each on 16 vCPUs (AMD EPYC, Intel Xeon).", "HSE06-D3(BJ) single points on 3 structures in the DFT code, with a search for lower electronic states, 2 runs (74 atoms): 34 to 39 s each on one H200.", "r²SCAN+rVV10 force constants by finite differences in the DFT code, 6 runs (71 to 74 atoms): 388 to 803 s each on 16 vCPUs (AMD EPYC, Intel Xeon).", "r²SCAN+rVV10 force constants by finite differences in the DFT code, 2 runs (3 atoms): 31 to 61 s each on 8 vCPUs (AMD EPYC)."]}